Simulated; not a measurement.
{"formula": "Ca2Fe7O11", "space_group": "C2/m", "property": "a calculation that gave no result", "of": {"calculation": "small strains"}, "method": {"name": "small strains, for the crystal as relaxed in r²SCAN+U (U = 2.5 eV on Fe)", "program": "The DFT code for the ground state"}, "notes": ["The remaining notes are on the crystal's structure and ground state.", "In our tests on oxides, the gap in r²SCAN with a U missed measured ones by 0.5 eV on average, and was about as often too wide as too narrow.", "r²SCAN+U can choose the wrong magnetic order, or give one to a crystal that really has none."], "caution": "The crystal's structure or ground state is in some doubt; see the notes after the results.", "structure": {"cell": {"a": 10.196, "b": 3.03, "c": 14.115, "beta": 101.69}, "sites": [["Ca", "4i", 0.4107, 0, 0.7743], ["Fe", "2a", 0, 0, 0], ["Fe", "4i", 0.1264, 0, 0.453], ["Fe", "4i", 0.2976, 0, 0.1006], ["Fe", "4i", 0.3726, 0, 0.3544], ["O", "2d", 0, 0.5, 0.5], ["O", "4i", 0.0035, 0, 0.6719], ["O", "4i", 0.0614, 0, 0.8775], ["O", "4i", 0.2352, 0, 0.5938], ["O", "4i", 0.2589, 0, 0.2279], ["O", "4i", 0.3342, 0, 0.9502]], "relaxed_in": "r²SCAN+U (U = 2.5 eV on Fe)", "starting_structure": "a calculated one from the Materials Project"}, "ground_state": {"method": "r²SCAN+U", "program": "dft", "energy_above_hull_meV_per_atom": 13, "magnetic_order": "antiferromagnetic"}, "notes_on_the_results": {"notes": ["A strained cell's calculation didn't finish.", "The remaining notes are on the crystal's structure and ground state.", "The lowest calculated mixture of competing phases rests on the fitted energy of Fe, with which that metal's compounds are usually off by 0.1 eV for each of its atoms, and seldom by over 0.3. Alloys and other metal-rich compounds of Fe are left out in r²SCAN+U, and one of them might lower the mixture."]}, "run_times": {"this_calculation": ["r²SCAN+U relaxation in a fixed cell for the elastic constants, out of memory (40 atoms, 15×15×15 k-mesh, spin-polarised): 2.0 min on 32 vCPUs (AMD EPYC)."]}}